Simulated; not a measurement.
{"formula": "Cu2MgSiTeSe3", "space_group": "Cm", "property": "point defect", "of": {"defect": "Se vacancy", "site": ["Se", "2a", 0.885, 0, 0.7397]}, "method": {"name": "DD-RSH-CAM supercell at one k-point, with the atoms held where r²SCAN left them after a search in PBEsol, and corrected for its size", "program": "VASP 6.6.1, with our DFT code for the band gap and the permittivities, and pydefect 0.10.1 for the correction", "known_error": "Seven anion vacancies' levels were 0.2 eV from measured ones on average."}, "notes": ["Only the nearest neighbours are listed, so longer bonds may be left out.", "The remaining notes are on the crystal's structure and ground state.", "r²SCAN puts Cu's and Ag's filled d levels too high, so such a compound's gap is typically 0.6 to 1.1 eV too narrow, and can close."], "caution": "Some of these results are doubtful; see the notes after them.", "values": {"host_band_gap_eV": 2.27, "stable_charges": [2, 0], "further_charges_may_be_stable": true, "transition_levels": [{"charges": "+2/0", "above_valence_band_eV": 0.38, "below_conduction_band_eV": 1.89}]}, "structure": {"cell": {"a": 8.221, "b": 8.182, "c": 6.846, "beta": 125.95}, "sites": [["Cu", "4b", 0, 0.2374, 0], ["Mg", "2a", 0.4959, 0, 0.4671], ["Si", "2a", 0.9797, 0, 0.4823], ["Te", "2a", 0.3571, 0, 0.7535], ["Se", "2a", 0.885, 0, 0.7397], ["Se", "4b", 0.3611, 0.2746, 0.2292]], "relaxed_in": "r²SCAN", "starting_structure": "a calculated one from the Open Quantum Materials Database"}, "ground_state": {"method": "r²SCAN", "program": "our DFT code", "energy_above_hull_meV_per_atom": 49, "magnetic_order": "none"}, "notes_on_the_results": {"notes": ["Charges from +2 to 0 were calculated, in a supercell of 48 atoms whose images lie 10.7 Å apart. There, at one mean-value k-point, away from Γ, VASP relaxed eight defect structures with PBEsol, and then, with r²SCAN, the best at each charge that the defect held. A relaxation stops, often at its first step in the second functional, once it is predicted to gain under 4 meV more in the first or 8 meV in the second, and that gain is counted. One that runs out of steps may have up to 50 meV left. The size correction (after Kumagai and Oba) uses a static permittivity of 9.5 to 10.0 by axis. Of two sites it is on the one that is lowest at a charge of +2, by 0.25 eV in PBEsol. Its other charges were started only there, and on another site its levels may differ.", "VASP then ran DD-RSH-CAM on three of the defect's structures and on the perfect cell, with the atoms held. Those are the states that were stable in r²SCAN or might become so, and the hybrid hasn't tested any other charge. The valence-band top is the perfect cell's highest level, moved by r²SCAN's step from its k-point to the true top, and the gap of 2.3 eV is DD-RSH-CAM's by our DFT code. These values leave out spin–orbit coupling, which narrows the ground state's gap by 0.04 eV. DD-RSH-CAM's share of exact exchange falls from 100% at short range to 13% at long range, which is the inverse of the crystal's electronic permittivity, and is half way between at 0.4 Å. In our tests DD-RSH-CAM gives Cu₂O its measured gap, but makes those of CuCl, CuBr and CuI 0.5 to 0.8 eV too wide.", "As the Fermi level rises through the gap, the defect's charge seems to go from +2 to 0. (+2/0) lies 0.38 eV above the valence-band top and 1.89 eV below the conduction-band bottom. It takes more than one electron at once (negative U), and there the charge +1 lies 0.43 eV higher. No negative state was found to be stable in the gap.", "Counting from the valence-band top, the study from r²SCAN's energies, in HSE06's gap of 1.8 eV, has (+2/0) at 0.31 eV. That puts (+2/0) 1.46 eV below HSE06's conduction-band bottom.", "At a charge of +2, one Mg atom nearby moves 1.3 Å away from the site, and then has 2 Se at 2.54 Å, 1 Te at 2.73 Å and 2 Cu at 2.90 Å. At a charge of 0, its nearest Si (at first 2.31 Å away) moves about 0.35 Å inwards, its 2 nearest Cu (at first 2.42 Å away) move about 0.6 Å outwards, and its nearest Mg (at first 2.59 Å away) moves about 0.45 Å inwards.", "At a charge of +2, DD-RSH-CAM leaves a force of 0.9 eV/Å, net of any in the perfect cell, on an atom, so that state might gain up to some tenths of an eV by relaxing.", "No run was made at a negative charge, since the search stops where PBEsol shows no level of the defect's own for more electrons, so such a state isn't ruled out.", "The study in r²SCAN has these doubts, which the hybrid hasn't tested. A separate search, for the crystal's doping limits, found this defect lower, with a formation energy at the valence-band top of 5.27 eV at a charge of −2, though perhaps on another site. So a stable charge or a level may be missing or wrong here."]}, "run_times": {"this_property": ["Our DFT code, r²SCAN DFPT permittivity and Born charges with their ground state (8 atoms, 128 k-points, 432-point k-mesh for the density and further k-points of its own for the field's response): 2.2 min on 16 vCPUs (Intel Xeon).", "Our DFT code, RPA@r²SCAN dielectric matrix at one q-point with its ground state (8 atoms, 4 k-points, 778 empty bands, 150 eV screening cutoff): 23 s on 16 vCPUs (AMD EPYC).", "Our DFT code, DD-RSH-CAM single point (8 atoms, 75 k-points): 1.9 min on 16 vCPUs (AMD EPYC).", "Our DFT code, DD-RSH-CAM's screened stand-in single point with band energies (8 atoms, 75 k-points, bands at 4 k-points): 2.5 min on 16 vCPUs (AMD EPYC).", "Our DFT code, r²SCAN single point (8 atoms, 60 k-points): 10 s on 4 vCPUs (AMD EPYC).", "Our DFT code, HSE06 single point with band energies (8 atoms, 75 k-points, bands at 4 k-points): 1.7 min on 16 vCPUs (AMD EPYC).", "Our DFT code, r²SCAN single point with band energies (8 atoms, 5×5×5 k-mesh, bands at 4 k-points): 16 s on 4 vCPUs (AMD EPYC).", "Our DFT code, r²SCAN DFPT Γ-point phonons, permittivity and Born charges with their ground state (8 atoms, 128 k-points, 432-point k-mesh for the density and further k-points of its own for the field's response): 2.3 min on 16 vCPUs (AMD EPYC).", "pydefect, finite-size charge corrections, 9 runs: 2 to 4 s each on 4 vCPUs (Intel Xeon), summing to 22 s.", "Its runs, timed or not, include those on the perfect crystal, and the semilocal search for the defect's structures."]}}